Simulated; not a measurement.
{"formula": "Li2CoCl4", "space_group": "P2/m", "property": "altermagnetism and spin splitting", "method": {"name": "r²SCAN+U (U = 2.3 eV on Co)", "program": "dft", "known_error": "Its classing of a given order agreed with a second analysis for all 137 antiferromagnets in our tests, so it is as sure as the calculated order and structure."}, "notes": ["The remaining notes are on the crystal's structure and ground state.", "In our tests on five chlorides and bromides, the gap in r²SCAN with a U was up to 1.5 eV too narrow.", "r²SCAN+U can choose the wrong magnetic order, or give one to a crystal that really has none.", "With a U, an order of the d orbitals can distort a crystal far more than it really does."], "values": {"is_altermagnet": false, "largest_spin_moment_within_a_sphere_μB": 2.68}, "measured": ["Measured on Li2CoCl4 (Cmmm): ordered moment 2.19 μB (for Co, in a crystal that orders only below 7 K, at 3.5 K, by neutron diffraction, on a powder).", "Measured on Li2CoCl4 (low temperature orthorhombic, Cmmm): ordered moment 2.19 μB (for Co, 3.5 K, neutron powder diffraction).", "Measured on Li2CoCl4 (Cmmm): ordered moment 2.1 μB (for Co, 1.5 K, zero-field neutron powder diffraction)."], "structure": {"cell": {"a": 6.261, "b": 3.597, "c": 6.296, "beta": 109.55}, "sites": [["Li", "1a", 0, 0, 0], ["Li", "1g", 0.5, 0, 0.5], ["Co", "1e", 0.5, 0.5, 0], ["Cl", "2m", 0.2692, 0, 0.7669], ["Cl", "2n", 0.2608, 0.5, 0.2391]], "relaxed_in": "r²SCAN+U (U = 2.3 eV on Co)", "starting_structure": "a calculated one from the Materials Project"}, "ground_state": {"method": "r²SCAN+U", "program": "dft", "energy_above_hull_meV_per_atom": 0, "magnetic_order": "antiferromagnetic"}, "notes_on_the_results": {"notes": ["In the calculated order, spins are parallel out to 3.60 Å, and opposed in all of the Co–Co pairs at 6.26 Å and in all at 6.30 Å. The real crystal's pattern can be another.", "It isn't an altermagnet, since a translation takes one spin's atoms to the other's, which makes the two spins' bands the same at every k-point. None of the orders that were searched is one.", "The remaining notes are on the crystal's structure and ground state.", "The crystal's structure is within 0.1 Å of space group Cmmm.", "The crystal's relaxation began in space group Cmmm with 7 atoms in the primitive cell, and didn't keep that symmetry."]}}